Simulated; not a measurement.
{"material": "amorphous SiO₂/largely crystalline HfO₂ with an oxide layer of 75% Ga and 25% Sm", "family": "dipole layers between amorphous silica and largely crystalline hafnia", "design": {"dopant": "Ga", "codopant": "Sm", "share": 25}, "added_cations_1e14_per_cm2": {"Ga": 5.44, "Sm": 1.81}, "method": "Learned potentials made this structure. NEP89 quenched the two films, and PET-MAD relaxed them, and then, with every mass set to 25 u, melted the middle of the stack at 5000 K, held it at 3200 K for 4.5 ps, cooled it to 1400 K in 9 ps and then to 100 K, and relaxed it. r²SCAN in our DFT code at 500 eV (PAW, Γ point, dipole correction) then relaxed it for up to 12 steps, towards 0.12 eV/Å. Atoms tagged 0 stayed where the potentials put them, and those tagged 2 moved as one body. The undoped stacks' and crystalline oxides' values were calculated beforehand in our DFT code, with the same PAW files. A threshold shift is the vacuum step of a blank, which is the same stack with a layer of HfO₂, less this stack's. The learned potential is poor for open 4f shells, so it melted Y in place of Sm, and only the DFT relaxation tells the two apart. There Sm is trivalent, with its 4f electrons held in the core, so their levels are left out of the gap.", "check_against_measurements": "This method missed its check: for six elements, differences between mean shifts were 0.32 V off, where 0.25 was allowed and predicting no change gives 0.44. That supports a large change's direction, and not its size. The other quantities are unchecked. No measured shift was compared for Ga. No measured shift was compared for Sm.", "limits": "There is no silicon channel, gate metal or fixed charge, and the layer was put at the interface by hand. The potentials have no explicit long-range electrostatics. PET-MAD's energies favour large dipoles more than r²SCAN's do, so it probably exaggerates differences between layers. The slab's free faces can set its gap. The melt's height is fixed by an assumed volume for each oxide, which the added thickness mostly repeats.", "note": "This is one small glass. Its step scatters from glass to glass by 0.6 to 1.2 V, depending on the layer, so only the mean of many is a prediction. A state's shares are as our DFT code divides it among the atoms, and another division would give other shares.", "caution": "Some of these results are doubtful; see the notes after them.", "zero_of_the_shifts": "The blank only adds HfO₂ to HfO₂, which should shift nothing, yet its vacuum step lies 0.26 ± 0.05 V from that of the stack with no layer, for an unknown cause. So the zero of these shifts is unsure by about that much, and those from the blank were mostly more negative than the measured ones. This layer's mean shift is negative from the blank and positive from the stack with no layer, so the calculation doesn't show which way it moves a threshold.", "threshold_shift_of_all_cells_V": {"mean": -0.118, "standard_error": 0.086, "cells": 127, "mean_from_the_stack_with_no_layer": 0.145}, "r2SCAN": {"vacuum_step_hafnia_less_silica_eV": -0.285, "slab_gap_eV": 3.824, "highest_filled_state_shares": {"Si": 0.0, "O": 0.95, "Hf": 0.05, "Ga": 0.0, "Sm": 0.0}, "lowest_empty_state_shares": {"Si": 0.08, "O": 0.6, "Hf": 0.07, "Ga": 0.21, "Sm": 0.03}, "threshold_shift_V": -1.857, "largest_force_left_eV_per_angstrom": 0.077, "dopants": {"Ga": {"effective_coordination_number": 4.43, "oxygen_bond_angstrom": 1.896, "share_of_its_oxygens_on_Si": 0.41, "share_of_its_oxygens_on_Hf": 0.59}, "Sm": {"effective_coordination_number": 5.06, "oxygen_bond_angstrom": 2.35, "share_of_its_oxygens_on_Si": 0.77, "share_of_its_oxygens_on_Hf": 0.31}}, "Si_O_Si_bridges": 40, "oxygens_on_one_Si": 17, "O_O_bonds": 0}, "structure_from_the_learned_potentials": {"cell_angstrom": [10.5, 10.5, 29.0], "elements": "Si Si O O O Si O Si Si O O Si O O Si O O O O O O Si O O Si Si Si Si O O O Si O O O O Si O Si O O O O O Si O O O Si O O Si O Si O O Si O O O Si O Si O O O O O Si O Si O Hf O Hf O O O O O O O O O Hf Hf Hf Hf O O O O O O O Hf Hf Hf O O O O O Hf Hf O O O O Hf O Hf O O O Hf O Hf Hf O Hf O O Hf O O O O Hf Hf Hf O Hf O O O O O Hf O Hf O O O O Ga O O O O Sm Sm Ga O O O Ga O O Ga O Ga Ga O", "tags": "11010011101110000100101101000010011000100000001101111100010111110011101111111111112121212122211211222122222122221212212212121221212111212111122211111111111111111111", "positions_angstrom": [[1.01, 5.065, 11.3], [5.604, 7.482, 9.652], [6.332, 1.3, 5.333], [5.185, 1.216, 12.111], [5.314, 8.679, 8.54], [4.929, 1.329, 6.187], [5.27, 9.192, 13.427], [7.381, 3.428, 10.509], [0.907, 9.987, 11.565], [9.841, 3.925, 7.06], [5.847, 2.835, 10.179], [4.356, 3.731, 16.786], [10.019, 5.522, 10.869], [1.359, 10.039, 5.579], [8.41, 9.022, 7.527], [3.289, 8.158, 5.76], [5.456, 6.79, 6.556], [7.356, 4.898, 11.256], [3.045, 9.826, 7.772], [9.927, 9.384, 7.098], [4.395, 6.455, 10.158], [8.284, 3.799, 7.522], [3.175, 2.402, 10.335], [1.098, 3.46, 11.519], [10.483, 0.13, 6.225], [8.605, 5.864, 11.598], [7.74, 1.018, 6.107], [6.879, 6.454, 7.251], [4.402, 2.863, 6.267], [0.426, 1.409, 7.095], [1.053, 0.9, 10.758], [3.821, 6.833, 6.539], [3.861, 0.31, 5.496], [10.246, 5.553, 15.448], [8.187, 2.393, 11.457], [8.003, 7.577, 6.922], [0.567, 2.962, 7.486], [3.082, 6.84, 8.017], [1.5, 2.394, 10.369], [7.867, 2.301, 7.094], [8.279, 9.181, 9.119], [9.19, 0.723, 5.354], [6.716, 6.516, 8.87], [3.444, 5.372, 5.912], [4.472, 10.071, 8.546], [1.948, 3.514, 6.912], [3.003, 4.092, 15.871], [4.554, 0.22, 10.032], [2.856, 9.693, 6.142], [2.177, 9.037, 11.478], [0.69, 8.53, 17.959], [3.314, 5.743, 9.176], [5.631, 8.29, 11.054], [8.767, 5.488, 14.752], [8.104, 3.951, 9.113], [0.556, 2.949, 9.104], [3.469, 4.04, 6.862], [10.126, 9.234, 10.909], [7.447, 10.14, 6.889], [8.048, 6.871, 15.295], [7.283, 2.925, 15.981], [0.308, 10.418, 13.071], [4.841, 6.355, 14.927], [1.539, 5.747, 12.676], [3.98, 4.497, 8.367], [5.157, 0.792, 7.72], [2.016, 5.454, 10.066], [7.844, 9.517, 14.196], [4.674, 1.795, 10.672], [7.414, 4.981, 6.826], [8.581, 8.917, 10.686], [8.252, 7.419, 11.236], [2.678, 9.389, 18.506], [2.037, 5.652, 19.345], [7.877, 2.033, 19.347], [7.835, 1.636, 15.042], [9.429, 8.098, 20.116], [0.758, 0.418, 15.952], [4.29, 7.439, 18.312], [8.91, 5.658, 13.169], [6.228, 8.294, 20.035], [9.444, 3.189, 20.031], [2.456, 9.756, 23.658], [3.702, 2.208, 17.336], [2.454, 3.072, 22.133], [3.944, 5.949, 19.584], [5.953, 8.32, 22.139], [1.566, 5.065, 14.635], [4.204, 6.917, 21.653], [4.292, 0.029, 19.117], [9.455, 9.752, 23.663], [7.704, 9.439, 21.846], [2.453, 1.696, 23.605], [1.062, 3.227, 14.474], [0.848, 2.884, 17.503], [4.206, 0.406, 23.23], [4.218, 10.042, 15.119], [9.497, 7.66, 16.615], [2.454, 6.946, 23.608], [0.704, 9.439, 21.843], [0.707, 6.918, 21.652], [7.799, 2.726, 17.481], [0.704, 4.189, 21.84], [5.954, 3.072, 22.133], [7.705, 0.405, 23.231], [2.452, 4.504, 23.66], [7.702, 6.919, 21.652], [8.96, 9.624, 16.817], [4.203, 1.668, 21.649], [7.705, 5.656, 23.232], [0.707, 1.667, 21.647], [9.454, 3.071, 22.133], [9.506, 6.415, 18.276], [5.956, 4.5, 23.662], [7.918, 4.202, 15.192], [4.204, 5.656, 23.234], [7.706, 1.667, 21.648], [1.941, 2.178, 15.96], [0.705, 5.655, 23.231], [9.455, 6.942, 23.606], [0.636, 2.292, 19.316], [4.205, 4.19, 21.845], [2.36, 8.14, 20.042], [9.454, 8.321, 22.137], [9.627, 0.957, 18.852], [4.207, 9.442, 21.842], [9.454, 1.691, 23.602], [4.292, 4.288, 18.36], [2.455, 8.322, 22.136], [4.182, 2.104, 19.328], [0.705, 0.406, 23.229], [0.252, 8.095, 15.209], [7.754, 7.008, 19.539], [1.592, 0.501, 18.681], [5.954, 9.75, 23.667], [2.728, 9.04, 14.111], [9.455, 4.502, 23.66], [5.772, 6.484, 13.593], [5.908, 9.486, 18.397], [5.371, 7.744, 15.679], [0.614, 7.073, 19.491], [5.955, 1.69, 23.6], [7.705, 4.19, 21.843], [5.952, 6.941, 23.608], [5.958, 10.258, 16.411], [1.062, 9.597, 14.649], [7.224, 7.872, 17.696], [5.152, 5.361, 16.204], [7.685, 10.025, 11.523], [7.102, 0.264, 18.999], [3.505, 7.751, 12.543], [8.685, 0.948, 12.955], [7.66, 10.428, 15.805], [6.266, 5.74, 19.041], [3.323, 9.387, 16.71], [3.324, 6.301, 14.421], [10.486, 10.409, 17.622], [5.668, 3.01, 16.034], [2.502, 2.857, 20.038], [5.805, 9.992, 11.812], [3.294, 1.18, 14.841], [5.792, 6.654, 17.427], [6.718, 8.035, 14.244], [5.973, 2.742, 19.949]]}, "structure_after_r2SCAN": {"cell_angstrom": [10.5, 10.5, 29.0], "elements": "Si Si O O O Si O Si Si O O Si O O Si O O O O O O Si O O Si Si Si Si O O O Si O O O O Si O Si O O O O O Si O O O Si O O Si O Si O O Si O O O Si O Si O O O O O Si O Si O Hf O Hf O O O O O O O O O Hf Hf Hf Hf O O O O O O O Hf Hf Hf O O O O O Hf Hf O O O O Hf O Hf O O O Hf O Hf Hf O Hf O O Hf O O O O Hf Hf Hf O Hf O O O O O Hf O Hf O O O O Ga O O O O Sm Sm Ga O O O Ga O O Ga O Ga Ga O", "tags": "11010011101110000100101101000010011000100000001101111100010111110011101111111111112121212122211211222122222122221212212212121221212111212111122211111111111111111111", "positions_angstrom": [[1.068, 5.13, 11.333], [5.642, 7.507, 9.661], [6.332, 1.3, 5.333], [5.218, 1.29, 12.083], [5.314, 8.679, 8.54], [4.929, 1.329, 6.187], [5.432, 9.374, 13.406], [7.377, 3.51, 10.518], [0.967, 10.044, 11.523], [9.841, 3.925, 7.06], [5.841, 2.927, 10.179], [4.482, 4.084, 16.826], [10.076, 5.583, 10.892], [1.359, 10.039, 5.579], [8.41, 9.022, 7.527], [3.289, 8.158, 5.76], [5.456, 6.79, 6.556], [7.409, 4.984, 11.266], [3.045, 9.826, 7.772], [9.927, 9.384, 7.098], [4.429, 6.487, 10.154], [8.284, 3.799, 7.522], [3.188, 2.452, 10.32], [1.124, 3.517, 11.528], [10.483, 0.13, 6.225], [8.661, 5.952, 11.606], [7.74, 1.018, 6.107], [6.879, 6.454, 7.251], [4.402, 2.863, 6.267], [0.426, 1.409, 7.095], [1.061, 0.966, 10.734], [3.821, 6.833, 6.539], [3.861, 0.31, 5.496], [10.346, 5.831, 15.465], [8.198, 2.486, 11.438], [8.003, 7.577, 6.922], [0.567, 2.962, 7.486], [3.082, 6.84, 8.017], [1.518, 2.454, 10.37], [7.867, 2.301, 7.094], [8.279, 9.181, 9.119], [9.19, 0.723, 5.354], [6.716, 6.516, 8.87], [3.444, 5.372, 5.912], [4.472, 10.071, 8.546], [1.948, 3.514, 6.912], [3.129, 4.419, 15.902], [4.576, 0.266, 10.014], [2.856, 9.693, 6.142], [2.232, 9.107, 11.359], [0.836, 8.884, 17.928], [3.344, 5.758, 9.183], [5.69, 8.355, 11.036], [8.875, 5.785, 14.766], [8.104, 3.951, 9.113], [0.556, 2.949, 9.104], [3.469, 4.04, 6.862], [10.182, 9.288, 10.877], [7.447, 10.14, 6.889], [8.214, 7.209, 15.28], [7.39, 3.275, 16.025], [0.434, 10.494, 13.035], [4.973, 6.626, 14.956], [1.64, 5.856, 12.668], [3.98, 4.497, 8.367], [5.157, 0.792, 7.72], [2.054, 5.47, 10.07], [7.939, 9.819, 14.242], [4.687, 1.852, 10.655], [7.414, 4.981, 6.826], [8.635, 8.984, 10.683], [8.296, 7.49, 11.217], [2.827, 9.771, 18.442], [2.24, 6.086, 19.363], [8.034, 2.467, 19.361], [7.959, 1.955, 15.154], [9.587, 8.524, 20.093], [0.898, 0.729, 15.895], [4.43, 7.882, 18.35], [9.0, 5.849, 13.174], [6.428, 8.759, 20.033], [9.629, 3.608, 20.011], [2.626, 10.218, 23.644], [3.832, 2.563, 17.36], [2.624, 3.534, 22.118], [4.151, 6.349, 19.622], [6.123, 8.783, 22.124], [1.686, 5.344, 14.682], [4.374, 7.38, 21.638], [4.409, 0.424, 19.07], [9.625, 10.214, 23.649], [7.873, 9.902, 21.831], [2.623, 2.158, 23.591], [1.225, 3.513, 14.475], [0.997, 3.242, 17.463], [4.376, 0.869, 23.216], [4.359, 10.333, 15.05], [9.698, 7.98, 16.613], [2.624, 7.409, 23.594], [0.874, 9.902, 21.828], [0.877, 7.381, 21.637], [7.919, 3.223, 17.53], [0.874, 4.652, 21.826], [6.124, 3.535, 22.119], [7.875, 0.868, 23.217], [2.622, 4.967, 23.645], [7.872, 7.382, 21.638], [9.134, 9.941, 16.782], [4.373, 2.131, 21.635], [7.874, 6.118, 23.217], [0.876, 2.13, 21.633], [9.624, 3.534, 22.118], [9.661, 6.791, 18.299], [6.125, 4.963, 23.648], [7.984, 4.538, 15.196], [4.374, 6.118, 23.219], [7.875, 2.13, 21.634], [2.116, 2.468, 15.966], [0.875, 6.118, 23.216], [9.625, 7.405, 23.591], [0.798, 2.677, 19.284], [4.374, 4.652, 21.83], [2.476, 8.612, 20.034], [9.624, 8.784, 22.122], [9.757, 1.357, 18.824], [4.377, 9.904, 21.827], [9.624, 2.154, 23.587], [4.437, 4.634, 18.407], [2.625, 8.785, 22.121], [4.351, 2.514, 19.351], [0.875, 0.869, 23.214], [0.498, 8.318, 15.22], [7.923, 7.426, 19.532], [1.714, 0.872, 18.62], [6.124, 10.212, 23.653], [2.896, 9.359, 14.005], [9.625, 4.965, 23.646], [5.936, 6.698, 13.648], [6.042, 9.895, 18.409], [5.483, 8.038, 15.681], [0.793, 7.484, 19.507], [6.125, 2.152, 23.586], [7.875, 4.652, 21.828], [6.121, 7.404, 23.594], [6.051, 10.55, 16.388], [1.257, 9.851, 14.659], [7.358, 8.251, 17.683], [5.25, 5.7, 16.287], [7.775, 10.109, 11.515], [7.221, 0.738, 18.882], [3.635, 7.86, 12.476], [8.843, 1.13, 13.014], [7.77, 10.736, 15.86], [6.349, 6.197, 19.105], [3.38, 9.729, 16.608], [3.453, 6.565, 14.44], [10.614, 10.778, 17.607], [5.777, 3.35, 16.05], [2.654, 3.255, 20.025], [5.915, 10.096, 11.769], [3.481, 1.504, 14.829], [5.905, 7.07, 17.435], [6.854, 8.296, 14.271], [6.138, 3.178, 19.965]]}, "notes_on_the_results": {"known_limit": "Where our DFT code holds a lanthanide's 4f shell in the core, it uses pslibrary's PAW files with an added f projector. That projector was set by agreement with VASP, so a repeat in VASP isn't wholly independent. "}, "run_times": ["melt and quench of 2 cells with the learned potential PET-MAD, 64 runs (164 atoms): 2,119 to 5,181 s each on 4 vCPUs (AMD EPYC, Intel Xeon).", "r²SCAN relaxation in our DFT code, 128 runs (164 atoms): 123 to 855 s each on 16 vCPUs (AMD EPYC, Intel Xeon).", "HSE06 single point in our DFT code, 4 runs (164 atoms): 440 to 937 s each on 16 vCPUs (AMD EPYC, Intel Xeon)."]}